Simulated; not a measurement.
{"material": "amorphous As₂₄Se₇₆", "nominal_atomic_percent": {"As": 24.0, "Se": 76.0}, "how_its_cells_were_made": "A learned potential (a NEP) cooled 6 melts of about 100 atoms (starting temperature 1200 K) at 0.7 K/ps, under 0.3 GPa, and another, PET-MAD, annealed them. VASP, in r²SCAN+rVV10 without spin, then relaxed each glass's atoms and volume at 0 K. The melts were cooled under a load, which was chosen to bring six trial glasses near their measured densities. So fast a quench leaves more disorder than a real glass has, and the composition may really crystallise or unmix.", "cell": "Number 3 of 6. One cell's values scatter about the glass's.", "atoms_in_the_cell": {"As": 24, "Se": 76}, "structure": {"method": "A learned potential's quench, last relaxed in r²SCAN+rVV10 by our DFT code.", "cubic_cell_side_angstrom": 14.411, "positions_angstrom": {"As": [[1.93, 12.66, 5.83], [2.63, 9.21, 4.81], [0.03, 1.29, 5.59], [7.98, 7.55, 6.3], [10.97, 0.78, 0.23], [3.45, 3.22, 9.22], [0.63, 8.89, 12.43], [9.43, 12.69, 3.56], [5.11, 1.86, 2.97], [8.31, 9.84, 2.23], [0.45, 9.36, 8.55], [6.23, 7.0, 11.86], [13.04, 8.22, 5.42], [11.36, 5.93, 10.02], [13.81, 1.35, 1.86], [2.99, 4.92, 2.05], [7.34, 10.32, 13.33], [0.83, 5.81, 13.34], [5.09, 3.37, 6.22], [0.2, 2.78, 12.15], [10.78, 12.92, 7.46], [10.73, 1.75, 6.24], [3.63, 11.11, 9.88], [9.23, 8.88, 10.78]], "Se": [[11.17, 5.08, 12.3], [8.38, 1.26, 6.0], [0.26, 7.46, 7.05], [1.68, 2.94, 6.26], [11.4, 11.45, 4.41], [2.5, 7.56, 13.33], [7.06, 14.27, 11.53], [11.05, 2.78, 11.95], [6.61, 12.8, 9.74], [13.72, 13.8, 12.82], [5.74, 2.74, 8.44], [6.48, 13.39, 13.62], [12.22, 13.94, 1.88], [13.35, 2.66, 8.9], [11.57, 9.08, 2.52], [9.19, 8.77, 13.18], [0.78, 10.79, 4.91], [5.39, 5.85, 13.83], [11.28, 8.31, 7.1], [1.54, 11.83, 10.78], [4.59, 14.08, 2.07], [9.67, 11.21, 10.2], [11.53, 8.25, 10.65], [11.49, 13.45, 12.25], [5.07, 1.14, 5.27], [12.21, 2.77, 0.68], [1.29, 14.24, 4.1], [0.36, 4.14, 10.16], [0.74, 4.83, 1.15], [4.71, 0.49, 14.28], [8.69, 1.11, 1.15], [12.29, 13.26, 5.6], [5.63, 9.32, 11.94], [0.22, 0.66, 11.03], [12.33, 10.38, 0.76], [7.31, 4.22, 5.8], [2.55, 3.03, 12.82], [4.24, 12.11, 5.21], [3.06, 11.56, 14.25], [10.58, 4.03, 6.97], [10.71, 6.99, 1.61], [13.34, 2.56, 3.88], [6.48, 7.57, 4.38], [6.45, 8.54, 7.86], [8.94, 5.94, 9.44], [8.61, 13.32, 6.36], [6.26, 9.67, 0.94], [1.51, 7.82, 3.21], [8.02, 4.57, 11.1], [1.3, 11.99, 1.31], [11.92, 11.68, 10.63], [4.07, 10.59, 3.44], [3.81, 1.9, 11.21], [2.34, 1.46, 8.01], [8.87, 3.1, 2.32], [7.01, 5.32, 3.72], [9.35, 11.79, 1.21], [7.33, 6.29, 0.71], [2.33, 5.8, 4.2], [13.49, 7.44, 13.63], [12.97, 4.01, 6.99], [7.59, 11.2, 4.11], [0.26, 9.88, 0.95], [2.82, 2.63, 2.7], [12.94, 5.99, 4.37], [0.42, 7.68, 10.28], [2.72, 13.05, 12.48], [2.82, 9.7, 8.1], [4.47, 13.14, 8.8], [9.0, 2.54, 10.6], [5.64, 6.32, 8.45], [10.67, 6.05, 3.76], [4.36, 6.66, 10.36], [8.89, 4.55, 0.41], [11.05, 0.65, 8.43], [9.46, 9.43, 5.96]]}}, "density": {"method": "The volume that VASP's r²SCAN+rVV10 gave after the learned potential's quench.", "known_error": "It was about 4% under the measured density in 32 chalcogenide glasses and films.", "g_per_cm3": 4.33}, "thermal_conductivity": {"method": "Calculated by the harmonic theory of Allen and Feldman, in r²SCAN+rVV10 without spin, by our plane-wave PAW DFT code. That relaxed the cell's atoms again at its volume, to 0.003 eV/Å, and found its force constants by perturbation theory, at 300 eV and Γ. They were interpolated to 4×4×4 wavevectors, with the long-ranged forces of the Born charges. A mode's diffusivity sums its couplings to the others by the heat flux, and we gave that sum's delta function a Gaussian's standard deviation of 0.35 meV, which is four spacings of the lower half of the modes. The modes have Bose–Einstein statistics, and the structure is frozen at every temperature. Anharmonicity, the long free paths of sound waves, any electrons' heat and a film's interfaces are left out.", "known_error": "It usually reads low, and it failed its check on changes. For about 35 chalcogenide glasses and films at room temperature, it gave a median of about 0.75 of the measured value, and 0.6 to 1.15 for eight in ten. Most bulk selenides read about 0.7, as did Ge₂Sb₂Te₅, the best-measured film, while one laboratory's films and two Te-rich glasses mostly read high. It followed the changes among bulk Ge–Ga–Se glasses, but among like tellurides it did worse than assuming none. Other temperatures are unchecked, and many such glasses soften or crystallise below 600 K.", "cautions": ["Some of these results are doubtful; see the notes after them."], "at_300_k_w_per_m_k": 0.151, "along_x_y_and_z_at_300_k_w_per_m_k": [0.124, 0.157, 0.172], "by_temperature_w_per_m_k": {"100 K": 0.137, "150 K": 0.145, "200 K": 0.149, "250 K": 0.15, "300 K": 0.151, "400 K": 0.152, "500 K": 0.153, "600 K": 0.153}, "notes_on_the_results": {"cautions": ["In this cell, some interpolated modes away from Γ are imaginary, and are left out."]}}, "dielectric_response": {"method": "Perturbation theory in r²SCAN+rVV10 by our DFT code, on one shifted k-point, with the ions' part from the harmonic modes at Γ. One soft mode can dominate that part in a cell.", "known_error": "These weren't checked against measurements, and defect levels in a quenched cell's gap can inflate them. In 99 chalcogenide cells the electronic constant was a median 6% above that of a method in VASP, and the static one 9%.", "electronic_dielectric_constant": 7.81, "static_dielectric_constant": 10.3, "mean_born_charges_e": {"As": 1.74, "Se": -0.55}}, "run_times": ["r²SCAN+rVV10 relaxation, perturbation theory with a field and Allen–Feldman sums in our DFT code (100 atoms): 1,130 s on 16 vCPUs (AMD EPYC)."]}